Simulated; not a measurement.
{"formula": "Fe3NiRh6", "space_group": "P2_1/m", "property": "Bader charges", "method": {"name": "r²SCAN, with Bader's analysis of the density", "program": "our DFT code", "known_error": "In our tests on over 100 crystals, our DFT code's and VASP's mean charges of an element differed by 0.01 e in the median, and by about 0.3 e at most, in perchlorates, where our DFT code's match a calculation with all the electrons."}, "notes": ["Sites are numbered by element in the order of the structure's list, and are given only where an element's atoms differ by 0.05 e or more.", "A Bader charge is not an oxidation state: in a salt it's usually smaller, and in an alloy it also counts how the atoms share the space.", "Our own script averages the atoms' charges, and gives any maximum of the density on a bond between two like atoms of a non-metal or metalloid to those atoms.", "Electrons between the atoms, as in an electride, count as an atom's unless the density has a maximum there.", "The remaining notes are on the crystal's structure and ground state.", "r²SCAN puts the magnetic metals Cr, Fe and Co too low in energy beside many of their compounds, so one that has been made can seem unstable, most of all where that element is among its competing phases.", "r²SCAN can give a metal moments that are too large, or that the real one lacks, and can choose the wrong order."], "structure": {"cell": {"a": 7.093, "b": 4.289, "c": 9.3, "beta": 111.34}, "sites": [["Fe", "2e", 0.0874, 0.25, 0.2263], ["Fe", "2e", 0.2959, 0.25, 0.0263], ["Fe", "2e", 0.6845, 0.25, 0.6255], ["Ni", "2e", 0.8957, 0.25, 0.4307], ["Rh", "2e", 0.0819, 0.25, 0.7205], ["Rh", "2e", 0.2804, 0.25, 0.5218], ["Rh", "2e", 0.4946, 0.25, 0.3295], ["Rh", "2e", 0.4934, 0.25, 0.8315], ["Rh", "2e", 0.7026, 0.25, 0.1344], ["Rh", "2e", 0.8875, 0.25, 0.9258]], "relaxed_in": "r²SCAN", "starting_structure": "a calculated one from the Alexandria database"}, "values": {"mean_charges_e": {"Fe": 0.69, "Ni": 0.15, "Rh": -0.37}, "charges_of_unlike_sites_e": {"Fe1": 0.65, "Fe2": 0.71, "Fe3": 0.69, "Rh1": -0.38, "Rh2": -0.4, "Rh3": -0.39, "Rh4": -0.23, "Rh5": -0.31, "Rh6": -0.49}, "mean_basin_volumes_Å3": {"Fe": 10.2, "Ni": 10.7, "Rh": 15.1}}, "ground_state": {"method": "r²SCAN", "program": "our DFT code", "energy_above_hull_meV_per_atom": 69, "magnetic_order": "antiferromagnetic"}, "run_times": {"this_property": ["Our DFT code, r²SCAN single point with Bader charges (40 atoms, 168 k-points, spin-polarised): 11 min on 16 vCPUs (Intel Xeon)."]}}